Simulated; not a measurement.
{"formula": "Y3Rh", "space_group": "Pnma", "property": "plasma frequency and Fermi velocity", "method": {"name": "r²SCAN", "program": "The DFT code and BoltzTraP2 26.3.1", "known_error": "In our tests on 28 metals, its plasma frequencies missed the measured ones by 13% in the median and were mostly too high, most of all in the magnets Fe and FeSn, at 1.7 and 2.6 times the measured."}, "notes": ["BoltzTraP2 interpolated the bands from 576 irreducible k-points. The sums over the Fermi surface are at 300 K, without spin–orbit coupling. The plasma frequency is Drude's, unscreened. All electrons are taken to have one mean free path λ, which isn't calculated. Correlations that make electrons heavier are left out.", "These are the figures of the magnetic order that is given, and can change much with that order."], "caution": "The crystal's structure or ground state is in some doubt; see the notes after the results.", "values": {"plasma_frequency_eV": 1.9, "rms_fermi_velocity_1e5_m_per_s": 2.02, "resistivity_times_mean_free_path_1e-16_ohm_m2": 30.4, "lowest_plasma_frequency_eV": 1.85, "highest_plasma_frequency_eV": 2.0, "resistivity_times_mean_free_path_along_best_axis_1e-16_ohm_m2": 28.2, "resistivity_times_mean_free_path_along_worst_axis_1e-16_ohm_m2": 33.4, "spin_polarisation_of_current_percent": 0}, "structure": {"cell": {"a": 7.149, "b": 9.6, "c": 6.356}, "sites": [["Y", "4c", 0.0392, 0.25, 0.1407], ["Y", "8d", 0.1726, 0.0652, 0.6749], ["Rh", "4c", 0.3807, 0.25, 0.9435]], "relaxed_in": "r²SCAN", "starting_structure": "a calculated one from the Materials Project"}, "ground_state": {"method": "r²SCAN", "program": "dft", "energy_above_hull_meV_per_atom": 0, "magnetic_order": "ferromagnetic"}, "notes_on_the_results": {"notes": ["The plasma frequency is 2.00 eV along c, 1.85 along b and 1.85 along a, with a root mean square of 1.90.", "The resistivity times λ is 28.2 × 10⁻¹⁶ Ω m² along c, 30.1 along b and 33.4 along a, with a harmonic mean of 30.4.", "The mean plasma frequency is 1.35 eV for the majority spin and 1.34 eV for the minority spin, which add in squares. In these sums the two spins have 0.42 and 0.50 states per eV and atom, with root-mean-square velocities of 2.13 and 1.93 × 10⁵ m/s. With one relaxation time, the current's spin polarisation is 0%.", "The remaining notes are on the crystal's structure and ground state.", "DFT often gives a metal weak moments that the real one lacks, so this one's may not be real."]}, "run_times": {"this_property": ["r²SCAN single point with band energies, 8 runs (16 atoms, 240 k-points, spin-polarised): from 56 s (bands at 42 k-points) to 1.8 min (bands at 320 k-points) on 16 vCPUs (AMD EPYC), summing to 11 min.", "BoltzTraP2, band interpolation and Boltzmann transport, 4 runs (16 atoms): from 5 s (23 bands, 42 irreducible k-points) to 8 s (25 bands, 576 irreducible k-points) on 4 vCPUs (AMD EPYC), summing to 23 s.", "Together these used 3.0 vCPU-hours."]}}